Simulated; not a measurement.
{"formula": "Ga3Al2P3S3", "space_group": "Pmm2", "property": "point defect", "of": {"defect": "S vacancy", "site": ["S", "1b", 0, 0.5, 0.2175]}, "method": {"name": "HSE06 supercell at one k-point, with the atoms held where r²SCAN left them after a search in PBEsol, and corrected for its size", "program": "VASP 6.6.1, with our DFT code for the band gap and the permittivities, our DFT code for the step to the valence-band top, and pydefect 0.10.1 for the correction", "known_error": "Seven anion vacancies' levels were 0.5 eV from measured ones on average. Any check of this hybrid's levels against measurement, here or in the notes, used r²SCAN's step from the supercell's highest filled level to the valence-band top. None was repeated with the hybrid's own step, which is used here. That step is calculated in our DFT code, and is taken to be the same in VASP."}, "notes": ["The remaining notes are on the crystal's structure and ground state.", "The gap in r²SCAN is typically 20 to 30% too narrow, by our tests."], "caution": "Some of these results are doubtful; see the notes after them.", "values": {"host_band_gap_eV": 2.67, "stable_charges": [2, 0], "further_charges_may_be_stable": true, "transition_levels": [{"charges": "+2/0", "above_valence_band_eV": 0.52, "below_conduction_band_eV": 2.15}]}, "structure": {"cell": {"a": 3.784, "b": 11.364, "c": 5.423}, "sites": [["Ga", "1a", 0, 0, 0], ["Ga", "2h", 0.5, 0.1678, 0.492], ["Al", "2g", 0, 0.344, 0.9824], ["P", "1c", 0.5, 0, 0.7445], ["P", "2g", 0, 0.1737, 0.2393], ["S", "1b", 0, 0.5, 0.2175], ["S", "2h", 0.5, 0.3362, 0.7348]], "relaxed_in": "r²SCAN", "starting_structure": "a calculated one, made by putting other elements into a structure from the Materials Project or the Crystallography Open Database and relaxing it with the learned potential PET-OMat"}, "ground_state": {"method": "r²SCAN", "program": "our DFT code", "energy_above_hull_meV_per_atom": 37, "magnetic_order": "none"}, "notes_on_the_results": {"notes": ["Charges from +2 to −2 were calculated, in a supercell of 66 atoms whose images lie 10.8 Å apart. There, at one mean-value k-point, away from Γ, VASP relaxed 14 defect structures with PBEsol, and then, with r²SCAN, the best at each charge that the defect held. A relaxation stops, often at its first step in the second functional, once it is predicted to gain under 4 meV more in the first or 8 meV in the second, and that gain is counted. One that runs out of steps may have up to 50 meV left. The size correction (after Kumagai and Oba) uses a static permittivity of 8.6 to 10.1 by axis. Of two sites it is on the one that is lowest at a charge of +2, by 0.47 eV in PBEsol. Its other charges were started only there, and on another site its levels may differ.", "VASP then ran HSE06 on five of the defect's structures and on the perfect cell, with the atoms held. Those are the states that were stable in r²SCAN or might become so, and the hybrid hasn't tested any other charge. The valence-band top is the perfect cell's highest level, moved by HSE06's own step from its k-point to the true top, and the gap of 2.7 eV is HSE06's by our DFT code. The step from the perfect cell's highest filled level to the valence-band top is 0.23 eV, by two HSE06 runs in our DFT code on r²SCAN's structures: the perfect supercell at its one k-point, and the crystal's own cell on a k-mesh. Having only one k-point shifts that level, usually downwards through the exact exchange, and counting the step from it cancels that error.", "A charge of −1 isn't counted, since its last carriers may belong to the host, and stay near the defect only in so small a cell. But it may be a real state of the defect.", "As the Fermi level rises through the gap, the defect's charge seems to go from +2 to 0, then −1. (+2/0) lies 0.52 eV above the valence-band top and 2.15 eV below the conduction-band bottom. It takes more than one electron at once (negative U), and there the charge +1 lies 0.24 eV higher. (0/−1) isn't settled, and came out 2.63 eV above the valence-band top and 0.04 eV below the conduction-band bottom.", "Counting from the valence-band top, the study from r²SCAN's energies, in the same gap, has (+2/0) at 0.50 eV.", "At a charge of +2, its 2 nearest Al (at first 2.18 Å away) move about 0.6 Å outwards. At a charge of 0, its 2 nearest Al (at first 2.18 Å away) move about 0.25 Å inwards. At a charge of −1, with one unpaired electron and 63% of the atoms' spin on one Ga and two Al, its 2 nearest Al (at first 2.18 Å away) move about 0.35 Å inwards.", "Not every starting structure settled in the search for a distortion that traps an electron at a charge of +2, so a lower state at a charge of +1 may have been missed.", "The study in r²SCAN has these doubts, which the hybrid hasn't tested. With the Fermi level at the conduction-band bottom, P on S's site and a distant vacancy of P together cost 1.2 eV less, so there this vacancy may turn into such a pair.", "HSE06 often makes so wide a gap too narrow, by a few tenths of an eV or, in the widest, by over 2 eV, so levels may lie further from one edge or both than is given, and one just inside the true gap may be missed."]}, "run_times": {"this_property": ["Our DFT code, r²SCAN single point (11 atoms, 40 k-points): 10 s on 4 vCPUs (Intel Xeon).", "Our DFT code, HSE06 single point with band energies (11 atoms, 36 k-points, bands at 4 k-points): 73 s on 16 vCPUs (Intel Xeon).", "Our DFT code, r²SCAN single point with band energies (11 atoms, 96 k-points, bands at 4 k-points): 18 s on 4 vCPUs (Intel Xeon).", "Our DFT code, r²SCAN DFPT Γ-point phonons, permittivity and Born charges with their ground state (11 atoms, 64 k-points, further k-points of its own for the field's response): 59 s on 16 vCPUs (Intel Xeon).", "pydefect, finite-size charge corrections, 22 runs: 2 to 3 s each on 4 vCPUs, summing to 49 s.", "Our DFT code, HSE06 single point of the perfect supercell for the step to the valence-band top (66 atoms, 1 k-point): 19 s on 16 vCPUs (Intel Xeon).", "Our DFT code, HSE06 single point with band edges for the step to the valence-band top (11 atoms, 105 k-points): 18 s on 16 vCPUs (Intel Xeon).", "Its runs, timed or not, include those on the perfect crystal, and the semilocal search for the defect's structures."]}}